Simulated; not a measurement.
{"formula": "In7GaO12", "space_group": "C2/c", "property": "core-level binding energy in X-ray photoemission", "of": {"line": "In 3d5/2"}, "method": {"name": "HSE06 without the valence electrons' spin–orbit coupling, with a core electron taken out of one atom in a supercell of 40 atoms, and the valence electrons relaxed (ΔSCF)", "program": "dft", "known_error": "In our tests without moments, this calculation in HSE06 put 15 measured lines of elements past Ti too low by 0.4 to 2.8 eV, so only differences between one element's crystals should be set against measurements."}, "notes": ["The hole leaves the supercell charged. The DFT code adds 0.61 eV for its periodic images, with the electrons' permittivity of 4.3 that it gives in r²SCAN.", "Counted from the valence band's top, an energy tells as much of that top as of the atom's charge, and a spectrum that is counted from the Fermi level would lie higher.", "The sites of In are numbered as the structure lists them, and a value without a site is the mean over its atoms.", "The energies are the calculation's own, with no measured line to set their scale. In the supercell, the DFT code's search for a lower state of the electrons was off. Satellites, vibrations and surfaces are left out.", "The remaining notes are on the crystal's structure and ground state.", "The gap of an oxide of Zn, Cd, In or tetravalent Sn in r²SCAN is often half the real one."], "values": {"binding_energy_from_the_valence_band_top_eV": 439.24, "binding_energy_from_the_valence_band_top_by_site_eV": {"In1": 439.29, "In2": 439.26, "In3": 439.21, "In4": 439.23, "In5": 439.22}, "counted_from": "the valence band's top"}, "structure": {"cell": {"a": 14.171, "b": 10.045, "c": 10.043, "beta": 134.84}, "sites": [["In", "4a", 0, 0, 0], ["In", "4e", 0, 0.2204, 0.25], ["In", "4e", 0, 0.7093, 0.25], ["In", "8f", 0.2148, 0.2512, 0.7178], ["In", "8f", 0.2446, 0.4973, 0.5299], ["Ga", "4b", 0, 0.5, 0], ["O", "8f", 0.0841, 0.3729, 0.4545], ["O", "8f", 0.098, 0.1341, 0.7419], ["O", "8f", 0.1269, 0.3665, 0.0392], ["O", "8f", 0.1336, 0.4155, 0.7617], ["O", "8f", 0.1346, 0.1396, 0.2293], ["O", "8f", 0.1398, 0.0983, 0.5065]], "relaxed_in": "r²SCAN", "starting_structure": "an ordered model of a disordered alloy, made by putting other elements into a structure from the Materials Project or the Crystallography Open Database and relaxing it with the learned potential PET-OMat"}, "ground_state": {"method": "r²SCAN", "program": "dft", "energy_above_hull_meV_per_atom": 19, "magnetic_order": "none"}, "notes_on_the_results": {"notes": ["The same calculation in plain r²SCAN gives a mean of 442.27 eV. Part of that difference is the core's own, and alike in all of the element's crystals."]}, "run_times": {"this_property": ["HSE06 single point (40 atoms, 16 k-points): 53 s on 16 vCPUs (AMD EPYC).", "r²SCAN DFPT permittivity and Born charges with their ground state (40 atoms, 32 k-points, further k-points of its own for the field's response): 3.4 min on 16 vCPUs (AMD EPYC).", "pydefect, image-charge correction: 2 s on 4 vCPUs (Intel Xeon).", "HSE06 ΔSCF core-level binding energy from a ground state and a spin-polarised core-hole run, 5 runs (40 atoms, 16 k-points): 12 to 25 min each on 16 vCPUs (AMD EPYC), summing to 88 min.", "r²SCAN single point (40 atoms, 16 k-points): 21 s on 4 vCPUs (AMD EPYC).", "r²SCAN ΔSCF core-level binding energy from a ground state and a spin-polarised core-hole run, 5 runs (40 atoms, 16 k-points): 43 to 59 s each on 16 vCPUs (AMD EPYC), summing to 4.4 min.", "Together these used 26 vCPU-hours."]}}